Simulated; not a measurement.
{"formula": "Co10Ge3O16", "space_group": "R-3m", "property": "magnetic ground state among collinear orders", "method": {"name": "r²SCAN+U (U = 2.3 eV on Co)", "program": "dft", "known_error": "On oxides and halides with a U in our tests, it told rightly whether a magnet has a net moment or is an antiferromagnet in 158 of 184, missed measured ordered moments by 0.3 μB on average, and gave an order to 10 of 11 that really have none. Its competing phases and elements may have used one too. Put on one zero, their energies agreed within 0.13 meV per atom in nine of ten, but about one magnetic run in fifty ended in another state."}, "notes": ["The moments are spins alone, and a site's is that within a sphere whose radius is about 0.4 of its atom's shortest bond.", "A label such as Co1 counts that element's sites, in the structure's order.", "In our tests on oxides, the gap in r²SCAN with a U missed measured ones by 0.5 eV on average, and was about as often too wide as too narrow."], "caution": "Some of these results are doubtful; see the notes after them.", "structure": {"cell": {"a": 5.961, "c": 28.994}, "sites": [["Co", "3a", 0, 0, 0], ["Co", "9d", 0.5, 0, 0.5], ["Co", "18h", 0.1633, 0.8367, 0.5853], ["Ge", "3b", 0, 0, 0.5], ["Ge", "6c", 0, 0, 0.311], ["O", "6c", 0, 0, 0.1236], ["O", "6c", 0, 0, 0.3727], ["O", "18h", 0.1496, 0.8504, 0.4622], ["O", "18h", 0.1639, 0.8361, 0.7079]], "relaxed_in": "r²SCAN+U (U = 2.3 eV on Co)", "starting_structure": "a measured one from the Crystallography Open Database"}, "values": {"magnetic_order": "ferrimagnetic", "kind_of_order_is_decided_in_this_method": true, "net_moment_μB_per_formula_unit": 12.0, "magnetisation_T": 0.47, "site_moments_μB": {"Co1": 2.62, "Co2": -2.59, "Co3": 2.6, "O2": 0.11, "O4": 0.09}, "list_of_orders": [{"order": "the ground state's order (spins opposed in none of the Co3–Co3 pairs at 2.93 Å, none of the Co1–Co3 pairs at 2.94 Å, all of the Co2–Co3 pairs at 3.03 Å, all at 4.23 Å and all at 4.27 Å)", "energy_meV_per_magnetic_atom": -36}, {"order": "spins opposed in none of the Co3–Co3 pairs at 2.93 Å, half of the Co1–Co3 pairs at 2.94 Å, all of the Co2–Co3 pairs at 3.03 Å, all at 4.23 Å and all at 4.27 Å", "energy_meV_per_magnetic_atom": -35}, {"order": "spins opposed in 2/3 of the Co3–Co3 pairs at 2.93 Å, 1/3 of the Co1–Co3 pairs at 2.94 Å, 1/3 of the Co2–Co3 pairs at 3.03 Å, all at 4.23 Å and all at 4.27 Å", "energy_meV_per_magnetic_atom": -33}, {"order": "parallel spins", "energy_meV_per_magnetic_atom": 0}]}, "measured": ["The measured magnetic order is antiferromagnetic, with a small uncompensated moment below 20 K, at 5 K, by neutron diffraction, on a powder (Barton et al., arXiv:1304.5000, 2013).", "A real order can be non-collinear, or repeat over a longer distance than any of the few arrangements that are calculated."], "ground_state": {"method": "r²SCAN+U", "program": "dft", "energy_above_hull_meV_per_atom": 0}, "notes_on_the_results": {"notes": ["By their coarse meshes of k-points, the list's energies can be several meV off.", "Spins are parallel out to 2.98 Å, and opposed in all of the Co2–Co3 pairs at 3.02 Å and in none of the Co3–Co3 pairs at 3.04 Å. The pairs that O bridges at over 140° are Co–O–Co at 4.22 Å (168°) and 4.27 Å (179°), all opposed.", "This is the lowest state found from 75 collinear starts. The list's distances and energies, per Co, are from rougher runs with fewer k-points, on the structure relaxed from parallel spins. With the two compared states relaxed and with the full k-points, this state lies 37 meV per Co below parallel spins. The list leaves out further states, from −32 up.", "The electrons with a U may settle in several states, and this is the lowest that a search found in this cell. The orbitals with a U have less symmetry than the starting structure, and the atoms were free to follow. A run that starts from free atoms' orbitals, with high parallel spins, ends instead in a metal. Before DFT's relaxation, which may have begun from a structure that a learned potential had relaxed, that lies 31 meV per atom above the lowest state that a search of the orbitals finds."]}}